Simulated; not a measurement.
{"formula": "Sc2Co3Ge4", "space_group": "Cmce", "property": "plasma frequency and Fermi velocity", "method": {"name": "r²SCAN", "program": "The DFT code and BoltzTraP2 26.3.1", "known_error": "In our tests on 28 metals, its plasma frequencies missed the measured ones by 13% in the median and were mostly too high, most of all in the magnets Fe and FeSn, at 1.7 and 2.6 times the measured."}, "notes": ["BoltzTraP2 interpolated the bands from 915 irreducible k-points. The sums over the Fermi surface are at 300 K, without spin–orbit coupling. The plasma frequency is Drude's, unscreened. All electrons are taken to have one mean free path λ, which isn't calculated. Correlations that make electrons heavier are left out.", "These are the figures of the magnetic order that is given, and can change much with that order.", "The remaining notes are on the crystal's structure and ground state.", "r²SCAN puts the magnetic metals Cr, Fe and Co too low in energy beside many of their compounds, so one that has been made can seem unstable, most of all where that element is among its competing phases."], "caution": "The crystal's structure or ground state is in some doubt; see the notes after the results.", "structure": {"cell": {"a": 5.372, "b": 13.868, "c": 6.99}, "sites": [["Sc", "8f", 0, 0.1129, 0.4067], ["Co", "4a", 0, 0, 0], ["Co", "8e", 0.25, 0.2722, 0.25], ["Ge", "8e", 0.25, 0.4429, 0.25], ["Ge", "8f", 0, 0.182, 0.0299]], "relaxed_in": "r²SCAN", "starting_structure": "a calculated one from the Alexandria database"}, "values": {"plasma_frequency_eV": 2.22, "rms_fermi_velocity_1e5_m_per_s": 2.64, "resistivity_times_mean_free_path_1e-16_ohm_m2": 30.5, "lowest_plasma_frequency_eV": 1.46, "highest_plasma_frequency_eV": 2.79, "resistivity_times_mean_free_path_along_best_axis_1e-16_ohm_m2": 23.4, "resistivity_times_mean_free_path_along_worst_axis_1e-16_ohm_m2": 58.9}, "ground_state": {"method": "r²SCAN", "program": "dft", "energy_above_hull_meV_per_atom": 18, "magnetic_order": "antiferromagnetic"}, "notes_on_the_results": {"notes": ["The plasma frequency is 2.79 eV along b, 2.19 along a and 1.46 along c, with a root mean square of 2.22. On their own k-mesh, these sums have 0.39 states per eV and atom at the Fermi level.", "The resistivity times λ is 23.4 × 10⁻¹⁶ Ω m² along a, 25.8 along b and 58.9 along c, with a harmonic mean of 30.5.", "The remaining notes are on the crystal's structure and ground state.", "DFT often gives a metal weak moments that the real one lacks, so this one's may not be real."]}, "run_times": {"this_property": ["r²SCAN single point with band energies, 8 runs (18 atoms, 360 k-points, spin-polarised): from 77 s (bands at 70 k-points) to 3.1 min (bands at 320 k-points) on 16 vCPUs, summing to 18 min.", "BoltzTraP2, band interpolation and Boltzmann transport, 4 runs (18 atoms, 16 bands): from 4 s (70 irreducible k-points) to 7 s (915 irreducible k-points) on 4 vCPUs (Intel Xeon), summing to 20 s.", "Together these used 4.8 vCPU-hours."]}}